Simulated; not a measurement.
{"fragment": "CH3CH(CH3)C(CH3)CH3", "formula": "C6H13", "face": "Ru(0001)", "about": "Part of a network of reactions for the thermal atomic layer deposition of Ru on itself. The slab was cut from the crystal at rev-vdW-DF2's lattice (a = 2.711, c = 4.276 Å), and is 6.4 Å thick, with its lowest 50% of atoms held. In rev-vdW-DF2's tests of this slab with Cl, CO and an adatom, a finer k-mesh than the energies' moved an energy of adsorption by up to 0.01 eV (0.5%), a wider cell (where the site was the same) by 0.01 eV (0.6%), and more held layers by 0.07 eV (3.3%), where the percentages are of those energies' mean size.", "method": "Plane-wave PAW DFT. rev-vdW-DF2 made the structures and vibrations, from starts that learned potentials proposed, and r²SCAN+rVV10, optB88-vdW and RPBE are single points on those structures. optB88-vdW is close kin to rev-vdW-DF2, so their agreement shows little, and RPBE has no dispersion, so it binds large fragments too weakly. A star marks what is adsorbed. Each fragment is alone in its cell on a clean face, where a film that grows is crowded and rough. Energies are electronic, with no zero-point energy unless they say so. The slab is Ru64, with its lowest 32 atoms held, in a cell of 1.02 nm² by 25 Å, with a dipole correction. Its k-mesh is 2×2 shifted for structures and 3×3 shifted for energies, which are extrapolated from a Gaussian smearing of 0.2 eV. Each energy had a search for lower electronic states. rev-vdW-DF2's also tested for a magnet, and the other methods have spin only where it found one. Free molecules and solids were relaxed in rev-vdW-DF2 too, in cells and meshes of their own, and each method has one cutoff for them and the slab. Atoms count as bonded within 1.22 times the sum of their covalent radii plus 0.1 Å, and hollows of different stacking aren't told apart. Wavenumbers are with the slab held still, so by the reduced mass the stretch of a bond to one of its atoms is too low, by up to about half where that atom is much the lighter.", "search": "The learned potential PET-MAD relaxed 64 starts, which were made by docking it at random sites. It then tried 32 changes to the lowest. Another learned potential relaxed 96 more starts. DFT relaxed 4 of the proposed structures.", "known_errors": ["Against 9 binding energies of H, O and small molecules on Ru, Rh and Ir, derived from measurements, the mean absolute error was 0.33 eV (29% of the mean size) in rev-vdW-DF2, 0.49 (43%) in r²SCAN+rVV10, 0.33 (29%) in optB88-vdW and 0.29 (25%) in RPBE. In rev-vdW-DF2, all of them were too strong. RPBE's error is mostly that of NH₃ and two alkanes, which it binds too weakly or not at all. In rev-vdW-DF2, 7 differences between them of over 0.2 eV (0.61 on average) were 25% off, and 100% had the right sign. So rev-vdW-DF2 missed our pass mark (0.2 eV and 25%, with differences under 50% off and 85% right in sign). Trends between faces are barely tested. No measured case had a halogen, a precursor or a large ligand, or was on Mo or a compound.", "A random 75 early fragments were searched again, about three times as hard and from another seed. In rev-vdW-DF2 that found a state over 0.1 eV lower (3% of a mean formation energy) in 6 of them, by at most 0.8 eV. The larger ones among them had had about 50 to 65 starts on PET-MAD, where later ones have 112."], "formation_energy_eV": {"reaction": "6 CH4(g) → CH3CH(CH3)C(CH3)CH3* + 5.5 H2(g)", "rev-vdW-DF2": 3.17, "r²SCAN+rVV10": 3.35, "optB88-vdW": 3.17, "RPBE": 5.74, "range": "2.57 eV, 67% of their mean size (0.18 eV without RPBE)", "signs": "agree"}, "in_rev-vdW-DF2": {"bonded": "C to 1 Ru", "bonds_to_the_slab_Å": {"C5–Ru(s)": [2.2]}, "own_bonds_Å": {"C1–C5": 1.53, "C5–C6": 1.52, "C5–C10": 1.55, "C10–H11": 1.15, "C10–C12": 1.52, "C10–C16": 1.54}, "bader_charge_e": -0.18, "bader_charges_e": {"C1": 0.01, "C5": -0.11, "C6": -0.01, "C10": 0.06, "C12": 0.0, "C16": 0.02}, "work_function_eV": {"clean": 5.3, "with_it": 4.26}, "d_band_centre_of_the_bonded_atoms_when_clean_eV": -1.46, "largest_move_of_a_slab_atom_Å": 0.06, "wavenumbers_cm-1": "54 63 78 138 146 197 213 244 277 314 338 362 386 424 440 472 561 699 818 861 900 914 928 934 988 1030 1068 1094 1126 1155 1220 1266 1270 1308 1339 1352 1363 1381 1406 1418 1433 1439 1454 1461 2413 2609 2634 2710 2852 2863 2914 2937 2949 2960 3001 3017 3024", "poses_and_their_eV_above_it_on_the_structures_mesh": [["C to 1 Ru", 0.0], ["C to 1 Ru", 0.02]], "structure_Å": "C1 0.00 0.00 2.94; H2 0.09 -1.07 2.72; H3 -0.07 0.11 4.05; H4 0.95 0.47 2.64; C5 -1.19 0.67 2.24; C6 -1.11 2.17 2.51; H7 -0.16 2.62 2.13; H8 -1.11 2.42 3.59; H9 -1.98 2.75 2.10; C10 -2.54 0.10 2.73; H11 -3.36 0.41 1.99; C12 -2.56 -1.42 2.83; H13 -3.59 -1.82 2.85; H14 -1.99 -1.93 2.00; H15 -2.03 -1.77 3.73; C16 -3.06 0.69 4.06; H17 -3.99 0.18 4.35; H18 -3.28 1.76 3.97; H19 -2.32 0.55 4.86; Ru(s) -1.01 0.45 0.06"}, "doubts": ["Some of these results are doubtful; see the notes after them."], "notes_on_the_results": {"doubts": ["In DFT 1 of its 4 starts didn't stay whole, and the lowest of those became CH3C(CH3)C(CH3)CH3* + H*, so this minimum may be a high and short-lived one, whose energy is no guide to how strongly the face binds it."]}, "run_times": ["a search for a fragment's poses with the learned potential PET-MAD (83 atoms): 191 s on 16 vCPUs (AMD EPYC).", "relaxations with a learned potential, and not DFT (83 atoms): 21 s on one shared H100.", "rev-vdW-DF2 relaxation of a slab, 5 runs (64 to 83 atoms): 29 to 188 s each on 16 vCPUs (AMD EPYC).", "rev-vdW-DF2 single point on a slab, with a search for lower electronic states, 3 runs (64 to 83 atoms): 18 to 319 s each on 16 vCPUs (AMD EPYC).", "r²SCAN+rVV10 single point on a slab, with a search for lower electronic states, 2 runs (64 to 83 atoms): 115 to 159 s each on 16 vCPUs (AMD EPYC).", "optB88-vdW single point on a slab, with a search for lower electronic states, 2 runs (64 to 83 atoms): 35 to 57 s each on 16 vCPUs (AMD EPYC).", "RPBE single point on a slab, with a search for lower electronic states, 2 runs (64 to 83 atoms): 31 to 40 s each on 16 vCPUs (AMD EPYC).", "rev-vdW-DF2 force constants of an adsorbate by finite differences in the DFT code, 4 runs (83 atoms): 363 to 993 s each on 16 vCPUs (AMD EPYC, Intel Xeon)."]}